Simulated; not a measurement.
{"formula": "FePSe", "space_group": "P2_1/c", "property": "effective masses", "method": {"name": "r²SCAN without spin–orbit coupling or phonons, as the bare bands' conductivity masses, averaged over each edge's carriers at 300 K", "program": "The DFT code and BoltzTraP2 26.3.1"}, "notes": ["A carrier's mass is the harmonic mean over directions.", "The distance to the next band is the least at one k-point, among the states within 0.1 eV of the edge.", "Spin–orbit coupling splits a degenerate valence top, and can make the holes' density-of-states mass lighter.", "Coordinates of k are in the reciprocal axes of the conventional cell.", "The remaining notes are on the crystal's structure and ground state.", "A crystal with this formula and space group has been made, but this one began from another, predicted structure, and needn't have the same arrangement of atoms.", "The gap in r²SCAN is typically 20 to 30% too narrow, by our tests."], "caution": "Some of these results are doubtful; see the notes after them.", "structure": {"cell": {"a": 5.763, "b": 5.688, "c": 5.766, "beta": 112.62}, "sites": [["Fe", "4e", 0.2159, 0.0103, 0.2088], ["P", "4e", 0.1481, 0.1393, 0.8312], ["Se", "4e", 0.3437, 0.6224, 0.1395]], "relaxed_in": "r²SCAN", "starting_structure": "a calculated one from the Open Quantum Materials Database"}, "values": {"electron_mass_mₑ": 2.9, "electron_masses_by_direction_mₑ": {"at 6° from [101]": 2.4, "along b": 2.9, "at 6° from [10−1]": 3.6}, "electron_density_of_states_mass_mₑ": 5.9, "effective_density_of_conduction_states_at_300_K_per_cm3": 3.6e+20, "conduction_bottom_at": "Γ", "distance_to_the_next_conduction_band_eV": 0.0, "hole_mass_mₑ": 3.6, "hole_masses_by_direction_mₑ": {"along b": 2.2, "at 2° from a": 3.5, "at 2° from the normal to the ab plane": 10}, "hole_density_of_states_mass_mₑ": 12, "effective_density_of_valence_states_at_300_K_per_cm3": 1e+21, "valence_top_at": "zone-boundary point k = (0, 0.5, 0.5)", "distance_to_the_next_valence_band_eV": 0.0}, "ground_state": {"method": "r²SCAN", "program": "dft", "energy_above_hull_meV_per_atom": 3, "magnetic_order": "none"}, "notes_on_the_results": {"notes": ["Two bands meet at the valence top.", "HSE06 puts the conduction bottom near k = (0.04, 0.43, 0.32), so the electrons' masses may differ from these.", "HSE06 puts the valence top at zone-boundary point k = (0.5, 0, 0), so the holes' masses may differ from these.", "The gap of these bands, 1.20 eV, is well under HSE06's with spin–orbit coupling, 2.08, but HSE06 can overstate the gaps of such compounds, so either may be the nearer.", "A check of the slopes at some points suggests that the interpolation makes the holes about 8% too heavy."], "on_the_method": {"known_error": "We have no test on bands as narrow as its holes', whose masses depend strongly on the functional, and whose real carriers often hop as small polarons."}}, "run_times": {"this_property": ["r²SCAN single point with band energies (12 atoms, 48 k-points, bands at 96 k-points): 19 s on 4 vCPUs (AMD EPYC).", "r²SCAN single point with band energies, 4 runs (12 atoms, 48 k-points): from 13 s (bands at 320 k-points) to 17 s (bands at 302 k-points) on 16 vCPUs (AMD EPYC), summing to 62 s.", "BoltzTraP2, band interpolation and Boltzmann transport (12 atoms, 9 bands, 619 irreducible k-points): 12 s on 4 vCPUs (Intel Xeon).", "Together these used 19 vCPU-minutes."]}}